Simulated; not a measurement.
{"formula": "K2Na(NH2)3", "space_group": "P4_2/m", "property": "surface energy and band edges", "of": {"face": "(1 0 0)", "terminations": ["half a plane of K, with 2 H at 0.43 Å beneath it as cut", "half a plane of K, with 2 H at 0.43 Å beneath it as cut"]}, "method": {"name": "r²SCAN on a slab, with HSE06 for the band edges that are marked so", "program": "dft", "known_error": "In our tests on ten faces, ionisation energies were on average 0.4 eV off in HSE06 and 0.8 in r²SCAN, and up to 1.1 and 1.7 too low (MgO), and seven faces' affinities 0.3 and 0.4 eV off on average, and up to 0.9 and 1.2; the surface energy is untested."}, "notes": ["The cut leaves half of one plane on each side, and a face that ends in a whole plane can have very different values.", "The slab's two sides end in the same planes, but their atoms may lie differently, so its energy and stress are their means, and any pair of numbers has one for each.", "The slab is bare and stoichiometric. A learned potential (PET-OMat) chose its cut and starting positions, from which r²SCAN relaxed it, with its middle held. A reconstruction may have been missed.", "The remaining notes are on the crystal's structure and ground state.", "The gap in r²SCAN is typically 20 to 30% too narrow, by our tests."], "structure": {"cell": {"a": 6.995, "c": 12.298}, "sites": [["K", "2a", 0, 0, 0], ["K", "2f", 0.5, 0.5, 0.25], ["K", "4i", 0, 0.5, 0.152], ["Na", "4j", 0.3647, 0.3287, 0], ["N", "4j", 0.2749, 0.6599, 0], ["N", "8k", 0.1894, 0.7324, 0.3356], ["H", "8k", 0.0611, 0.668, 0.3521], ["H", "8k", 0.1512, 0.8344, 0.2802], ["H", "8k", 0.2501, 0.2927, 0.4351]], "relaxed_in": "r²SCAN", "starting_structure": "a measured one from the Crystallography Open Database", "slab": {"atoms": 144, "thickness_A": 21.0, "surface_cell": {"a": 7.0, "b": 12.3, "gamma": 90.0}}}, "values": {"mean_surface_energy_J_per_m2": 0.28, "ionisation_energy_eV": [2.87, 2.8], "electron_affinity_eV": [0.26, 0.18], "ionisation_energy_hse06_eV": [3.5, 3.43], "electron_affinity_hse06_eV": [-0.02, -0.08], "mean_tensile_surface_stress_averaged_over_directions_N_per_m": 0.0, "outer_atoms_move_out_from_slab_middle_A": [{"K": -0.23}, {"K": -0.3}]}, "ground_state": {"method": "r²SCAN", "program": "dft", "energy_above_hull_meV_per_atom": 0, "magnetic_order": "none"}, "notes_on_the_results": {"notes": ["The cut breaks 11.6 K–N (2.87 to 3.06 Å) bonds per nm², besides 2.3 K–N (3.08 Å) contacts, for the two new faces together.", "Another cut of this face gives 0.28 J/m², as the mean of its two sides.", "Another cut of this face gives 0.3 J/m²."]}, "run_times": {"this_property": ["The learned potential PET-OMat, first guess at the structure, which DFT may not use (48 atoms): 16 s on 4 vCPUs (Intel Xeon).", "The learned potential PET-OMat, screening and relaxations of candidate slabs, 5 runs: from 5.3 min (at most 128 atoms, 1 face) to 30 min (at most 200 atoms, 10 faces) on 16 vCPUs (AMD EPYC), summing to 58 min.", "r²SCAN relaxation in a fixed cell, 10 runs (cell with vacuum): from 41 s (96 atoms, 6 k-points, 7 steps) to 2.7 min (240 atoms, 4 k-points, 6 steps) on 16 vCPUs (AMD EPYC), summing to 14 min.", "r²SCAN single point, 26 runs: from 11 s (96 atoms, 2 k-points, cell with vacuum) to 4.1 min (144 atoms, 32 k-points, cell with vacuum) on 16 vCPUs (AMD EPYC), summing to 21 min.", "r²SCAN single point, 3 runs (48 atoms): from 15 s (18 k-points) to 22 s (24 k-points) on 4 vCPUs (AMD EPYC), summing to 55 s.", "r²SCAN single point with band energies, 5 runs (6 k-points, cell with vacuum): from 65 s (144 atoms, bands at 17 k-points) to 3.8 min (240 atoms, bands at 14 k-points) on 16 vCPUs (AMD EPYC), summing to 10 min.", "r²SCAN single point with band energies, 2 runs (48 atoms, 18 k-points, bands at 1 k-point): 15 s each on 4 vCPUs (AMD EPYC).", "HSE06 single point with band energies (48 atoms, 18 k-points, bands at 1 k-point): 23 s on 16 vCPUs (AMD EPYC).", "HSE06 single point, 5 runs (2 k-points, cell with vacuum): from 36 s (96 atoms) to 2.2 min (144 atoms) on 16 vCPUs (AMD EPYC), summing to 5.0 min.", "Together these used 29 vCPU-hours.", "These runs were for 7 cuts of its faces together."]}}